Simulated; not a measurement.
{"formula": "Y2IrPd3Ge4", "space_group": "P-4m2", "property": "orbital make-up of the electronic states", "method": {"name": "r²SCAN, with Löwdin's projections of the states", "program": "our DFT code", "known_error": "In our tests on 61 crystals, our DFT code and VASP agreed within 0.05 eV on a centre and 1 point on a share nine times in ten, but another choice of orbitals often changes a share by 10 to 60% of itself, and typically moves a centre by 0.1 eV, or by 0.3 for an early metal's d and 0.7 for a metal's p."}, "notes": ["Our DFT code projects the states on free atoms' orbitals, made orthogonal by Löwdin's method, and our own script averages over energy, so counts and shares are approximate.", "A shell's centre is the mean energy of the middle 80% of its filled states, over all its element's atoms, and its marks are the means around their 10% and 90% points. Its count includes its share of the bonds, so a formally empty shell has one too.", "Energies are from the Fermi level, and states are counted down to −12 eV, or −17 for Y 4d, Ge 4s and Ge 4p. A shell may have gaps between its marks, so its centre is a mean and needn't be a level. Weight in a distant band can pull a mark far out, and the centre too.", "Densities of states are of both spins, and are converged to about 5%, except beside narrow peaks and in dips. Those at the Fermi level are averaged over about 0.1 eV, so beside a steep edge they take in its tail.", "The rest of the states lies in shells that aren't named, such as most elements' outer s, or in no orbital, as between the atoms. Most metals' empty p shells aren't projected on, so their neighbours' counts and shares take in part of that weight.", "The d shell of Y is wide enough to take in part of the neighbours' states, so its weight in the filled states and at the Fermi level can be too high.", "These states are calculated without spin–orbit coupling, which would split Ir 5d."], "structure": {"cell": {"a": 4.113, "c": 10.659}, "sites": [["Y", "2g", 0, 0.5, 0.2449], ["Ir", "1a", 0, 0, 0], ["Pd", "1b", 0.5, 0.5, 0], ["Pd", "2g", 0, 0.5, 0.6393], ["Ge", "1c", 0.5, 0.5, 0.5], ["Ge", "1d", 0, 0, 0.5], ["Ge", "2g", 0, 0.5, 0.8664]], "relaxed_in": "r²SCAN", "starting_structure": "a calculated one from the Alexandria database"}, "values": {"filled_shells": {"Y 4d": {"electrons_per_atom": 2.0, "centre_eV": -2.65, "lower_mark_eV": -7.8, "upper_mark_eV": -0.3}, "Ir 5d": {"electrons_per_atom": 8.1, "centre_eV": -3.21, "lower_mark_eV": -5.6, "upper_mark_eV": -1.4}, "Pd 4d": {"electrons_per_atom": 9.2, "centre_eV": -4.05, "lower_mark_eV": -5.7, "upper_mark_eV": -2.2}, "Ge 4s": {"electrons_per_atom": 1.4, "centre_eV": -9.25, "lower_mark_eV": -11.2, "upper_mark_eV": -2.9}, "Ge 4p": {"electrons_per_atom": 2.9, "centre_eV": -3.81, "lower_mark_eV": -6.7, "upper_mark_eV": -0.8}}, "states_at_the_fermi_level_per_eV_per_atom": 0.49, "mean_states_per_eV_per_atom_in_ranges_from_the_fermi_level": {"−1.5 to 0 eV": 0.45, "−0.3 to 0 eV": 0.43, "0 to 0.3 eV": 0.5, "0 to 1.5 eV": 0.43}, "shares_at_the_fermi_level_percent": {"Y 4d": 30, "Ge 4p": 28, "Pd 4d": 16, "Ir 5d": 15, "Ge 4s": 4, "the rest": 7}, "states_at_the_fermi_level_per_eV_per_atom_of_its_element": {"Y 4d": 0.73, "Ir 5d": 0.73, "Pd 4d": 0.26, "Ge 4s": 0.053, "Ge 4p": 0.34}}, "ground_state": {"method": "r²SCAN", "program": "our DFT code", "energy_above_hull_meV_per_atom": 46, "magnetic_order": "none"}, "notes_on_the_results": {"notes": ["Within 1.5 eV of the Fermi level the density of states, per eV and atom and averaged over about 0.1 eV, is highest (0.61) at −0.95 eV. Within 1.5 eV of the Fermi level it is lowest (0.30) at the upper end of that range.", "The remaining notes are on the crystal's structure and ground state.", "Another structure of this formula, one built by analogy with a form of La₂IrPd₃Ge₄, in space group P4mm, lies 18 meV per atom below the crystal."]}, "run_times": {"this_property": ["Our DFT code, r²SCAN single point with density of states (10 atoms, 324 k-points, 1,792-point k-mesh for the density of states): 22 s on 16 vCPUs (AMD EPYC)."]}}